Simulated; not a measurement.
{"film": "amorphous In–W–Zn oxide (In:W:Zn = 3:1:2)", "defect": "one H in an oxygen vacancy", "series": "Single H atoms in oxygen vacancies in amorphous In–W–Zn oxide (In:W:Zn = 3:1:2), from site to site", "method": "Plane-wave PAW DFT in our DFT code, at the one k-point (¼, ¼, ¼) and at the film's own fixed lattice. r²SCAN found the structures, with the middle of a smooth cutoff at 330 eV in the searches and then at 540 eV. HSE06, DD-PBE0 and HISS are single points at those structures, at 510 eV. DD-PBE0 has 1/ε∞ = 0.254 of exact exchange, by the film's calculated ε∞, and HISS is a double range-separated hybrid. An even number of electrons was relaxed without spin, and then tested for a lower magnetic state in r²SCAN, but in the hybrids' single points only at saddles with a narrow gap, and where W has about a fifth or more of r²SCAN's highest filled level. \"HSE06, relaxed\" is no single point, but has each structure converged again in HSE06. At each charge DFT relaxed starting structures about the site, and for a full shell that stayed there a learned potential proposed more. The lowest form at the site was taken, which needn't be the lowest in the cell. Where hops were searched, it then settled, step by step, into any lower minimum that it reaches with its electrons kept, either over less than 0.2 eV or, if that minimum is no hop away, by a way no higher than its lowest hop. Values are for the settled form unless they say otherwise. No search was made for single electrons on one or two W ions, which r²SCAN may not hold. Only forms with the H on metal were searched, and a hydroxyl beside trapped electrons may lie lower, as one did by 1.1 eV in r²SCAN in a cell of amorphous SnO₂. Further electrons count as the defect's if a metal within 4.2 Å of the H has a good share of them, so their trap may be a new bond beside it. Some starts at −1 moved metals, an O or the H by 1 to 3 Å to make room for one, and how fast such a form arises is unknown. The learned potential followed up only the first round of those starts, and only where that gave a new or lower form. A formation energy has the Fermi level at the conduction edge, counts O from ½O₂ and H from ½H₂ at rest, and has Kumagai and Oba's correction for a charge's images. A level (q/q′) is the Fermi level at which those charges tie. Levels are counted from the same method's conduction edge in the perfect cell, with its atoms at rest, so a negative one is in the gap and a positive one in the band. That edge is at Γ, from a 2×2×2 mesh. Electrons that spread over more than a quarter of the atoms are the band's, and give no value. Atoms' shares and charges, lengths and harmonic wavenumbers are r²SCAN's. A free energy adds the ideal gas and three modes for each atom that comes or goes, and no other change in the film's vibrations or edges. To see whether the glass itself had relaxed, each full shell's form was undone, with any missing O put back in the best of up to 25 holes. A form one hop away wasn't, and may include such a gain. It's the end of one of the lowest few hops, and others may end lower. A metal counts as bonded to O and to H within 2.65 and 2.45 Å for In, 2.55 and 2.25 Å for W and 2.5 and 2.25 Å for Zn. A bond to O is broken or made if it passes that by 0.15 Å on both sides. Coordinates are in Å from the O, the vacant site, the H or the middle of two H.", "film's_making": "The film is modelled by 6 cubic and periodic cells of 155 atoms, with no surface and no hydrogen of their own. They're fully oxidised (In at +3, W at +6, Zn at +2), so no cation dopes them, and they have no carriers. A learned potential cooled each from a melt, at 30 K/ps from 1,900 to 700 K, at no pressure. Its cations began mixed at random, and cells so small can't show whether they would separate. r²SCAN relaxed the cells to zero pressure, though a cube keeps a shear stress, mostly of 1 to 2 GPa, and aged them: it put a vacancy (neutral, and +2) or a proton at each O, or a hydride beside each metal atom, relaxed, undid that and relaxed again, and kept forms that were over 0.04 eV lower with no O–O or metal–metal bond. A wider search can still find lower ones. A sputtered or ALD film isn't made so, and its structure may differ.", "known_errors": "A random sample of defects was repeated, across some tens of amorphous oxides of In or Sn with various other cations. At the same structures, 34 r²SCAN levels differed in VASP by 0.03 eV, and 70 formation energies by 0.05 (root mean squares; 2 and 4% of the gap). From each method's conduction edge, 136 levels lay on average 0.53 eV higher in r²SCAN than in the RPA with G₀W₀'s edge, and 0.38 higher in HSE06 (20 and 14% of G₀W₀'s gap). DD-PBE0's and HISS's differed from the RPA's by 2 and 4% of it (root mean squares), though their gaps are 19 and 23% wider. None of those was a one-electron level, or that of a hydroxyl's own search. The following tests are of the same methods in amorphous In–Ga–Zn oxides, and not in this film. At 34 sites r²SCAN's search was repeated with twice the effort and another seed. Of their 60 forms, 49 kept their energy within 0.05 eV. Seven came out lower, by up to 0.4 eV (about 30% of r²SCAN's gap), and four higher, by up to 0.75. Forms in five compositions were relaxed again in cells eight times as large, in r²SCAN at the lower cutoff and with no new search. Some bare vacancies then gave their electrons to the band, and fell by 0.4 to 1.5 eV (30% of r²SCAN's gap or more), so the small cell can hold forms that a film wouldn't. They were all three neutral ones whose filled level lay within 0.3 eV of the conduction edge, three of 13 from there to 0.7, and seven of nine at +1 within 0.6, but none of 13 deeper forms. With electrons kept at the defect, 39 levels moved by 0.05 eV (root mean square; 4% of that gap), and 81 formation energies by 0.06, but 20 others, in which more than five atoms move over 0.5 Å, by 0.18 (15%). Those tests were made before starts that rearrange the film were added at −1. With about twice the starts, that form's energy then stayed within 0.05 eV at 11 of 16 sites, fell at two, by up to 0.7 eV (about half of r²SCAN's gap), and rose at three, by up to 0.5. In cells eight times as large, 20 forms with two electrons trapped beside one H were relaxed again too. Five of the nine whose filled level lay over r²SCAN's conduction edge or within 0.3 eV of it gave them to the band, but none of 11 deeper ones. With their electrons kept, their levels moved by 0.05 eV (root mean square; 3% of r²SCAN's gap).", "lab_check": "Nothing that this method gives for defects in this film has been checked against measurements. Against six measured amorphous oxides with Sn or Mg, HSE06's gaps were on average 31% too narrow, and HISS's and DD-PBE0's 12 and 15% off (root mean squares). What follows is of the same method in oxides of In, Ga and Zn alone. We found no measured thermodynamic level or formation energy of this defect in an amorphous film, so those and their trends with composition are unchecked. In crystalline ZnO, r²SCAN makes H on an O site a shallow donor, as is observed. Five of hydrogen's harmonic wavenumbers in crystalline ZnO and In₂O₃ were 5.3% from measured ones in r²SCAN (root mean square, with the stretches' anharmonicity taken out), which just misses our bar of 5%. This defect's two were 8% low and 5% high. HSE06's gap of amorphous InGaZnO₄ is 21% under measured ones, and DD-PBE0's and HISS's are 8 to 9% over.", "cell": {"atoms": "In30 W10 Zn20 O95", "side_Å": 12.66, "film's_density_g/cm³": 6.67}, "site": "cell 4, site 76 (In2Zn2), an O that was chosen at random, apart from its cell's others", "that_O_in_the_perfect_film": {"its_metals_(and_how_many_O_each_has)": "Zn at 1.93 Å (4 O), Zn at 2.00 Å (4 O), In at 2.19 Å (5 O), In at 2.21 Å (5 O)", "Bader_charge_e": -1.28, "electron's_potential_energy_over_the_mean_at_O_eV": 0.13, "atoms_within_3.5_Å_xyz": "O 0.00 0.00 0.00; Zn -0.26 -1.15 1.53; Zn 1.68 0.84 -0.70; In -0.29 -1.04 -1.91; In -1.25 1.78 -0.43; O -0.93 0.98 -2.32; O 1.81 -0.77 -1.98; O 0.73 2.63 -1.05; O -2.23 -1.27 1.57; O 0.85 2.25 1.94; O -0.25 -2.98 -1.15; O -1.89 2.13 1.47; O 2.18 -0.41 2.42; O -0.28 0.08 3.28; O 0.72 -2.81 1.59"}, "cell's_gap_eV": {"r²SCAN": 1.72, "HSE06": 2.75, "DD-PBE0": 3.51, "HISS": 3.64, "HSE06, relaxed": 2.79}, "calculated_static_permittivity_in_the_correction": 18.7, "charges": [{"charge": "+1", "starting_structures": "28", "hydrogen_is": "H on metal", "hydrogen": [{"nearest_O_Å": 2.712, "its_metals": "Zn at 1.65 Å (3 O), In at 2.02 Å (4 O)", "Bader_charge_e": -0.44}], "from_the_chosen_site_Å": 0.4, "film's_change": {"furthest_move": "Zn by 1.63 Å", "move_over_0.5_Å": "3 Zn, 3 O and 2 In", "bonds_broken": "2 In–O and 2 Zn–O", "bonds_made": "2 In–O and 4 Zn–O"}, "atoms_within_3.5_Å_xyz": "H 0.00 0.00 0.00; Zn -0.36 -1.35 0.86; In -0.08 -0.54 -1.94; O -0.74 1.49 -2.14; O -0.17 -2.52 -1.15; O -2.09 -0.94 1.57; O 1.94 -0.74 -2.04; In -1.20 2.64 -0.47; O 1.02 2.41 1.72; O 0.79 -2.73 1.44; Zn 2.14 2.67 -0.10; O 2.21 -0.16 2.65; O -3.33 -0.72 -0.61; O -0.36 0.70 3.40", "H's_wavenumbers_cm⁻¹": [1467, 976, 548], "formation_energy_eV": {"r²SCAN": 3.14, "HSE06": 3.19, "DD-PBE0": 3.55, "HISS": 3.79, "HSE06, relaxed": 3.21}, "of_which_the_images'_correction_in_r²SCAN_eV": 0.05, "a_lower_form_one_hop_away": {"hop": "from H on metal to a hydroxyl", "barrier_in_r²SCAN_eV": 1.03, "formation_energy_eV": {"r²SCAN": 2.87, "HSE06": 2.9, "DD-PBE0": 3.26, "HISS": 3.59, "HSE06, relaxed": 2.89}}, "to_add_for_a_free_energy_eV": {"note": "Those two gases can't be in equilibrium together. In H₂, water sets a far lower potential for O, which wasn't calculated."}}, {"charge": "0", "starting_structures": "11, of which 4 gave electrons to the conduction band", "hydrogen_is": "H on metal", "hydrogen": [{"nearest_O_Å": 2.711, "its_metals": "Zn at 1.71 Å (3 O), Zn at 1.86 Å (3 O)", "Bader_charge_e": -0.48}], "trapped_electrons": {"of_the_highest_filled_level": "In with 3 O has 37% (and gains 0.56 e)"}, "from_the_chosen_site_Å": 0.34, "film's_change": {"furthest_move": "O by 2.07 Å", "move_over_0.5_Å": "10 O, 2 Zn and 2 W", "bonds_broken": "4 In–O and 4 Zn–O", "bonds_made": "4 In–O, 1 W–O and 2 Zn–O"}, "trapped_electrons'_Kohn–Sham_level_eV": {"r²SCAN": -1.14, "HSE06": -1.73, "DD-PBE0": -2.45, "HISS": -2.31, "HSE06, relaxed": -1.66}, "formation_energy_eV": {"r²SCAN": 4.43, "HSE06": 4.21, "DD-PBE0": 4.22, "HISS": 4.5, "HSE06, relaxed": 4.19}}, {"charge": "−1", "starting_structures": "112, of which 45 gave electrons to the conduction band, 6 trapped their charge elsewhere in the film and 5 went to another place or bonding", "hydrogen_is": "H on metal", "hydrogen": [{"nearest_O_Å": 2.789, "its_metals": "Zn at 1.70 Å (3 O), Zn at 1.81 Å (3 O)", "Bader_charge_e": -0.48}], "trapped_electrons": {"of_the_highest_filled_level": "In with 3 O has 28% (and gains 0.81 e), In with 5 O has 12% (and gains 0.28 e)", "closest_of_those_metals": "In–In at 2.95 Å, against 3.48 in the perfect film"}, "from_the_chosen_site_Å": 0.52, "film's_change": {"furthest_move": "O by 2.04 Å", "move_over_0.5_Å": "9 O, 1 Zn and 1 W", "bonds_broken": "4 In–O and 3 Zn–O", "bonds_made": "3 In–O, 1 W–O and 1 Zn–O"}, "atoms_within_3.5_Å_xyz": "H 0.00 0.00 0.00; Zn -0.60 -1.07 1.17; Zn 1.24 0.77 -1.07; In -0.60 -1.49 -2.21; In -1.93 1.78 -0.88; O -1.54 0.43 -2.29; O 0.50 2.28 1.55; O 1.83 -0.40 2.13; O 0.22 2.44 -1.43; O 1.45 -0.66 -2.41; O -0.62 0.11 2.93; O 0.24 -2.81 1.21; O -2.58 -1.20 1.24; W 0.98 1.19 2.81; O -2.24 2.09 1.10; O 3.03 1.19 -0.58", "H's_wavenumbers_cm⁻¹": [1418, 723, 673], "trapped_electrons'_Kohn–Sham_level_eV": {"r²SCAN": -1.19, "HSE06": -1.81, "DD-PBE0": -2.52, "HISS": -2.32, "HSE06, relaxed": -1.83}, "formation_energy_eV": {"r²SCAN": 3.68, "HSE06": 3.28, "DD-PBE0": 2.95, "HISS": 3.35, "HSE06, relaxed": 3.26}, "of_which_the_images'_correction_in_r²SCAN_eV": 0.05, "to_add_for_a_free_energy_eV": {"note": "Those two gases can't be in equilibrium together. In H₂, water sets a far lower potential for O, which wasn't calculated."}}], "level_(+1/−1)_from_the_conduction_edge_eV": {"r²SCAN": 0.27, "HSE06": 0.04, "DD-PBE0": -0.3, "HISS": -0.22, "HSE06, relaxed": 0.02}, "that_level_with_the_lower_forms_one_hop_away_eV": {"r²SCAN": 0.41, "HSE06": 0.19, "DD-PBE0": -0.15, "HISS": -0.12, "HSE06, relaxed": 0.18}, "stable_charge_at_the_conduction_edge,_before_any_hop": {"r²SCAN": "+1", "HSE06": "+1", "DD-PBE0": "−1", "HISS": "−1", "HSE06, relaxed": "+1"}, "those_methods_agree_on_it": false, "formation_energy_of_this_site's_vacancy_with_no_H,_before_any_settling_elsewhere,_by_charge_eV": {"+2": {"r²SCAN": 3.27, "HSE06": 3.57, "DD-PBE0": 4.27, "HISS": 4.58, "HSE06, relaxed": 3.59}, "0": {"r²SCAN": 3.47, "HSE06": 3.28, "DD-PBE0": 3.3, "HISS": 3.66, "HSE06, relaxed": 3.29}}, "energy_of_filling_it_from_H₂,_for_each_H,_with_electrons_at_the_conduction_edge_eV": {"from charge 0 to +1": {"r²SCAN": -0.33, "HSE06": -0.09, "DD-PBE0": 0.24, "HISS": 0.13, "HSE06, relaxed": -0.08}, "from charge +2 to +1": {"r²SCAN": -0.13, "HSE06": -0.37, "DD-PBE0": -0.72, "HISS": -0.78, "HSE06, relaxed": -0.38}}, "repeats": [{"method": "Exact exchange with RPA correlation in our DFT code, on r²SCAN's orbitals, with a screening cutoff of 200 eV and at the same k-point and structures. The program warns of so coarse a mesh, but in one InGaZnO₄ cell a 2×2×2 one moved a level and two barriers by under 0.01 eV (about 1% of a barrier). The gap and the edge are G₀W₀'s, on r²SCAN, with a 2×2×2 mesh and a screening cutoff of 100 eV, and the images' correction is r²SCAN's.", "cell's_gap_eV": 2.96, "level_(+1/−1)_from_the_conduction_edge_eV": -0.3}], "notes": ["At charge −1, the film doesn't go back once the defect is undone, but in r²SCAN stays 0.69 eV over where it began."], "note_on_the_runs": "A run of rough relaxations has up to four, with the time of all and the steps of the longest.", "run_times": ["rough r²SCAN relaxations of a search, in our DFT code, 84 runs (155 atoms): 87 to 2,223 s each on 4 vCPUs (AMD EPYC, AMD EPYC 9755, Intel Xeon).", "relaxations with a learned potential, and not DFT, 2 runs (155 atoms): 7 to 10 s each on one shared H100.", "r²SCAN relaxation and single point, in our DFT code, 8 runs (155 atoms): 171 to 766 s each on 8 vCPUs (AMD EPYC, AMD EPYC 9755, Intel Xeon).", "single points in HSE06, DD-PBE0, HISS, with the search for lower states, in our DFT code, 3 runs (155 atoms): 671 to 4,686 s each on 16 vCPUs (AMD EPYC).", "HSE06 relaxation and single point, in our DFT code, 3 runs (155 atoms): 426 to 1,641 s each on 16 vCPUs (AMD EPYC, Intel Xeon).", "r²SCAN force constants by finite differences, in our DFT code, 3 runs (155 atoms): 156 to 569 s each on 8 vCPUs (AMD EPYC, Intel Xeon).", "single points in HSE06, DD-PBE0, HISS, with the search for lower states, in our DFT code, 3 runs (155 atoms): 58 to 117 s each on one H100.", "HSE06 relaxation and single point, in our DFT code, 3 runs (155 atoms): 30 to 60 s each on one H100.", "the molecule O₂ in each method, in our DFT code (2 atoms): 59 s on one H200.", "the molecule H₂ in each method, in our DFT code (2 atoms): 42 s on one H200.", "single point with r²SCAN, then GW, in our DFT code (155 atoms): 42 s on one H100.", "single point with r²SCAN, then the RPA, in our DFT code, 2 runs (155 atoms): 88 to 98 s each on one H100.", "single points in r²SCAN, HSE06, DD-PBE0, HISS, with the search for lower states, in our DFT code (155 atoms): 113 s on one H100.", "single points in HSE06, with the search for lower states, in our DFT code (155 atoms): 47 s on one H100."]}